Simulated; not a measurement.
{"formula": "Sb2O3", "space_group": "Fd-3m", "property": "spin–orbit splittings at the band edges", "method": {"name": "r²SCAN with spin–orbit coupling", "program": "dft", "known_error": "In our tests on 11 semiconductors with no atom heavier than tellurium, r²SCAN's split-off energies were typically 5% under the measured ones (in Carrier and Wei, arXiv:cond-mat/0403409), while its gaps are usually too narrow, and its spin splittings have had only one test against measurement (Sakano et al., arXiv:1205.3005)."}, "notes": ["The bands, and so the gap, were made self-consistent with spin–orbit coupling, with no atom moved.", "The crystal has an inversion, which with time reversal keeps every level twofold, so no band's spins are split.", "The remaining notes are on the crystal's structure and ground state.", "In a crystal of molecules, the gap in r²SCAN+rVV10 was typically 35 to 45% narrower than by G₀W₀ in our tests."], "structure": {"origin_choice": 2, "cell": {"a": 11.096}, "sites": [["Sb", "32e", 0.2409, 0.2409, 0.2409], ["O", "48f", 0.3123, 0.125, 0.125]], "relaxed_in": "r²SCAN+rVV10", "starting_structure": "a measured one from the Crystallography Open Database"}, "values": {"r²SCAN_gap_without_the_coupling_eV": 3.48, "r²SCAN_gap_with_the_coupling_eV": 3.39, "valence_top_at": "L", "conduction_bottom_at": "Γ", "valence_spin_splitting_meV": 0, "valence_spin_splitting_coefficient_α_eV_Å": 0, "conduction_split_off_energy_eV": 0.11, "conduction_spin_splitting_meV": 0, "conduction_spin_splitting_coefficient_α_eV_Å": 0}, "measured": ["Measured: band gap 4.2 eV (senarmontite).", "Measured: optical gap 4.0 eV (roughly, for indirect transitions, at an unstated temperature, by optical measurements)."], "ground_state": {"method": "r²SCAN+rVV10", "program": "dft", "energy_above_hull_meV_per_atom": 0, "magnetic_order": "none"}, "notes_on_the_results": {"notes": ["Without the coupling, the conduction edge at Γ is a threefold level. With it, the edge there is fourfold, counting spins, and a twofold level lies 110 meV higher, which is the split-off energy.", "Without the coupling, the valence edge isn't a threefold level that lies clear of the other bands, so it gets no split-off energy."]}, "run_times": {"this_property": ["r²SCAN single point, 2 runs (20 atoms): 7 s (3×3×3 k-mesh) and 13 s (5×5×5 k-mesh) on 4 vCPUs (Intel Xeon).", "r²SCAN single point with band energies, 4 runs (20 atoms, 3×3×3 k-mesh): from 12 s (bands at 15 k-points) to 25 s (bands at 21 k-points) on 4 vCPUs (Intel Xeon), summing to 65 s.", "r²SCAN+SOC single point with band energies (20 atoms, 3×3×3 k-mesh, with a search for the band edges over many further k-points): 10 s on 16 vCPUs (Intel Xeon).", "Together these used 8.3 vCPU-minutes."]}}